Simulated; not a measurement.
{"formula": "NaBi3O4Cl2", "space_group": "Amm2", "property": "relaxed structure and formation energy", "method": {"name": "r²SCAN", "program": "dft", "known_error": "On oxides and halides in our tests, it missed measured formation enthalpies by 0.07 eV per atom and volumes by 1% on average. Its competing phases and elements may have used any of our builds. Put on one zero, their energies agreed within 0.13 meV per atom in nine of ten, but about one magnetic run in fifty ended in another state."}, "notes": ["A learned potential took the relaxation's first steps, and DFT finished it. No distortion of lower symmetry was looked for, except any that an order of spins or orbitals brings, so the crystal may be unstable against one.", "The values with spin–orbit coupling rest on a further run, with no atom moved. All the others leave it out. In our tests on four compounds of Pb, formation energies lay 0.12 eV per atom below measured enthalpies on average without the coupling, and 0.03 below with it.", "The hull is built from a list of measured and predicted phases of these elements, in the same method. Most of those were relaxed by a learned potential and then loosely by DFT, which in a few left the potential's cell as it was.", "Without spin–orbit coupling, which lowers free atoms of Tl, Pb, Bi and Po, the cohesive energy is too high.", "A label such as Bi1 counts that element's sites, in the structure's order.", "The formation energy is relative to bcc Na, rhombohedral Bi, O₂ molecules and Cl₂ molecules.", "Our list of phases has no other structure of this formula, so none was compared.", "The relaxed crystal is itself among the listed phases, one from the Materials Project.", "With spin–orbit coupling a gap in r²SCAN is usually too narrow, so it needn't be nearer the real one than the gap without."], "values": {"formation_energy_eV_per_atom": -1.52, "energy_above_hull_meV_per_atom": 0, "cohesive_energy_eV_per_atom": 3.71, "band_gap_eV": 2.98, "gap_is_direct": false, "least_direct_gap_eV": 3.13, "density_g_per_cm3": 7.03, "volume_Å3_per_atom": 18.53, "magnetic_order": "none", "formation_energy_with_spin_orbit_eV_per_atom": -1.389, "band_gap_with_spin_orbit_eV": 2.55, "least_direct_gap_with_spin_orbit_eV": 2.82, "dimensions_of_bonding": 3, "is_polar": true, "nearest_neighbours_Å": {"Bi–O": 2.22, "Na–O": 2.37, "Na–Cl": 3.25}, "neighbours": {"Na": "4 O at 2.37 Å and 4 Cl (2 at 3.25 and 2 at 3.33 Å) [NaO₄Cl₄ square antiprism]", "Bi1, Bi2 and Bi3": "4 O at 2.22 to 2.23 Å and 4 Cl at 3.31 to 3.42 Å [more Cl from 4.08 Å]", "O": "3 Bi (1 at 2.22 and 2 at 2.23 Å) and 1 Na at 2.37 Å", "Cl1 and Cl2": "2 Na at 3.25 to 3.33 Å and 6 Bi at 3.31 to 3.42 Å"}, "shortest_distances_of_other_pairs_Å": {"Bi–Bi": 3.56, "Na–Bi": 3.62}, "lowest_mixture_of_other_formulas": [{"formula": "Bi24O31Cl10", "space_group": "P2/c", "share_of_atoms": 0.65, "formation_energy_eV_per_atom": -1.369, "structure_is_from": "the Materials Project"}, {"formula": "NaCl", "space_group": "Fm-3m", "share_of_atoms": 0.2, "formation_energy_eV_per_atom": -2.098, "structure_is_from": "the Materials Project"}, {"formula": "Bi2O3", "space_group": "P2_1/c", "share_of_atoms": 0.15, "formation_energy_eV_per_atom": -1.284, "structure_is_from": "the Materials Project"}], "energy_above_that_mixture_meV_per_atom": -18}, "measured": ["Measured on NaBi3O4Cl2 (alloy, I4/mmm): band gap 3.04 eV (UV-vis diffuse reflectance)."], "structure": {"cell": {"a": 5.503, "b": 5.513, "c": 12.218}, "sites": [["Na", "2a", 0, 0, 0], ["Bi", "2a", 0, 0, 0.3071], ["Bi", "2b", 0.5, 0, 0.492], ["Bi", "2b", 0.5, 0, 0.808], ["O", "8f", 0.2572, 0.2419, 0.3969], ["Cl", "2a", 0, 0, 0.6522], ["Cl", "2b", 0.5, 0, 0.1423]], "relaxed_in": "r²SCAN", "before_relaxation": {"source": "a calculated one from the Materials Project", "space_group": "Amm2", "cell": {"a": 5.503, "b": 5.511, "c": 12.191}, "sites": [["Na", "2a", 0, 0, 0], ["Bi", "2a", 0, 0, 0.3071], ["Bi", "2b", 0.5, 0, 0.4932], ["Bi", "2b", 0.5, 0, 0.8082], ["O", "8f", 0.2566, 0.2427, 0.3979], ["Cl", "2a", 0, 0, 0.6534], ["Cl", "2b", 0.5, 0, 0.1444]]}}, "notes_on_the_results": {"notes": ["Through its 4 O and 4 Cl, Na shares faces with 5 Bi, edges with 8 Bi, and corners with 4 Na and 4 Bi. Through its 4 O and 4 Cl, Bi1 shares faces with 1 Na and 4 Bi, edges with 2 Na and 6 Bi, and corners with 4 Na and 4 Bi. Through its 4 O and 4 Cl, Bi2 shares faces with 4 Na and 1 Bi, edges with 8 Bi, and corners with 8 Bi. Through its 4 O and 4 Cl, Bi3 shares faces with 5 Bi, edges with 6 Na and 2 Bi, and corners with 8 Bi.", "No moments survive from a start with parallel spins.", "The band gap is indirect, from a point near k = (0.5, 0.39, 1) to the zone-boundary point k = (0, 0, 1). The least direct gap lies at the zone-boundary point k = (0, 0, 1). Here k is in the reciprocal axes of the conventional cell.", "Without spin–orbit coupling, a wide gap in r²SCAN of an oxide of Bi is typically within about 10% of the measured edge of absorption."]}, "run_times": {"relaxation_and_ground_state": ["r²SCAN single point, 2 runs (10 atoms): 10 s (36 k-points) and 28 s (48 k-points, spin-polarised) on 4 vCPUs (Intel Xeon).", "r²SCAN relaxation (10 atoms, 48 k-points, 6 steps): 22 s on 4 vCPUs (Intel Xeon).", "r²SCAN relaxation (10 atoms, 200 k-points, 2 steps): 12 s on 16 vCPUs (Intel Xeon).", "r²SCAN single point with band energies, 3 runs (10 atoms, 48 k-points): from 23 s (bands at 29 k-points) to 28 s (bands at 63 k-points) on 4 vCPUs (Intel Xeon), summing to 75 s.", "r²SCAN+SOC single point with band energies (10 atoms, 36 k-points, bands at 11 k-points): 36 s on 4 vCPUs (Intel Xeon).", "r²SCAN+SOC single point with band energies (10 atoms, 36 k-points, with a search for the band edges over many further k-points): 17 s on 16 vCPUs (Intel Xeon).", "Together these used 19 vCPU-minutes."]}}